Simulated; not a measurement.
{"formula": "Ag3ZrF7", "space_group": "Cm", "property": "electronic permittivity and Born charges", "method": {"name": "HSE06 perturbation theory, with the ions held, on the structure from r²SCAN", "program": "dft", "known_error": "In our tests of HSE06 on 19 crystals without moments, the electronic permittivity was typically 2% from the measured one, and at worst 35% too low."}, "notes": ["The indices and the reflectance, at normal incidence, hold well below the gap and above the vibrations, and the polarisability is by Clausius and Mossotti's relation. A single permittivity is a mean over directions, and the single index and the reflectance follow from the mean electronic permittivity. The principal indices are listed lowest first, and the birefringence is their spread.", "Tensors have x along a and y in the plane of a and b, and a Born tensor is that of the atom at its site's listed position, with a row for each direction of the field. An element's sites are numbered in the structure's order.", "The structure's stability wasn't tested in HSE06.", "The remaining notes are on the crystal's structure and ground state.", "r²SCAN puts Cu's and Ag's filled d levels too high, so such a compound's gap is typically 1 to 2 eV too narrow, and can close."], "caution": "The crystal's structure or ground state is in some doubt; see the notes after the results.", "structure": {"cell": {"a": 7.73, "b": 7.612, "c": 6.272, "beta": 119.99}, "sites": [["Ag", "2a", 0, 0, 0], ["Ag", "4b", 0.0103, 0.214, 0.6062], ["Zr", "2a", 0.5563, 0, 0.1073], ["F", "2a", 0.3392, 0, 0.2043], ["F", "2a", 0.6304, 0, 0.8292], ["F", "2a", 0.8697, 0, 0.2804], ["F", "4b", 0.1453, 0.2884, 0.338], ["F", "4b", 0.3651, 0.1892, 0.8626]], "relaxed_in": "r²SCAN", "starting_structure": "a calculated one from the Alexandria database"}, "values": {"electronic_permittivity": 2.71, "refractive_index": 1.65, "principal_refractive_indices": [1.635, 1.646, 1.661], "birefringence": 0.026, "reflectance_below_the_gap": 0.06, "electronic_polarisability_Å3_per_formula_unit": 13.9, "electronic_permittivity_tensor": [[2.7, 0, -0.04], [0, 2.71, 0], [-0.04, 0, 2.74]], "born_charges_e": [{"site": "Ag1", "mean": 1.4, "tensor": [[1.65, 0, 0.12], [0, 1.41, 0], [0.06, 0, 1.15]]}, {"site": "Ag2", "mean": 1.39, "tensor": [[1.5, -0.01, 0.1], [0.03, 1.16, 0.22], [0.07, 0.27, 1.5]]}, {"site": "Zr", "mean": 4.71, "tensor": [[4.68, 0, -0.05], [0, 4.71, 0], [0.35, 0, 4.73]]}, {"site": "F1", "mean": -1.23, "tensor": [[-1.95, 0, 0.1], [0, -0.79, 0], [-0.17, 0, -0.94]]}, {"site": "F2", "mean": -1.27, "tensor": [[-1.45, 0, 0.45], [0, -1.14, 0], [0.41, 0, -1.23]]}, {"site": "F3", "mean": -1.25, "tensor": [[-1.56, 0, -0.23], [0, -0.81, 0], [-0.25, 0, -1.37]]}, {"site": "F4", "mean": -1.27, "tensor": [[-0.98, -0.04, -0.01], [-0.17, -1.38, 0.5], [-0.02, 0.54, -1.44]]}, {"site": "F5", "mean": -1.3, "tensor": [[-1.2, 0.07, -0.28], [0.06, -1.47, 0.49], [-0.25, 0.51, -1.23]]}]}, "ground_state": {"method": "r²SCAN", "program": "dft", "energy_above_hull_meV_per_atom": 15, "magnetic_order": "none"}, "notes_on_the_results": {"notes": ["The remaining notes are on the crystal's structure and ground state.", "In a separate calculation of its elastic constants at 0 K, a strain lowered the structure's energy, so it came out mechanically unstable. These values are for it undistorted."]}, "run_times": {"this_property": ["HSE06 single point (11 atoms, 32 k-points): 18 s on 16 vCPUs (Intel Xeon).", "HSE06 DFPT permittivity and Born charges with their ground state (11 atoms, 32 k-points, further k-points of its own for the field's response): 1.9 min on 16 vCPUs (Intel Xeon).", "Together these used 35 vCPU-minutes."]}}